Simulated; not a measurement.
{"formula": "BaV2(P2O7)2", "space_group": "C2/c", "property": "orbital make-up of the electronic states", "method": {"name": "r²SCAN+U (U = 1 eV on V), with Löwdin's projections of the states", "program": "our DFT code", "known_error": "In our tests on eleven compounds of Cr to Ni, VASP's U, which acts on other orbitals than our DFT code's, gave the d states 1 to 9 points more of the valence edge, in one made the lowest empty state another band's, and moved the d states' centre up by up to 0.4 eV and the anion's p down by up to 0.6 in the five where those were compared, while another choice of orbitals often changes a share by 10 to 60% of itself."}, "notes": ["Our DFT code projects the states on free atoms' orbitals, made orthogonal by Löwdin's method, and our own script averages over energy, so counts and shares are approximate.", "A shell's centre is the mean energy of the middle 80% of its filled states, over all its element's atoms, and its marks are the means around their 10% and 90% points. Its count includes its share of the bonds, so a formally empty shell has one too.", "What a shell has below the lowest energy that is counted, as in the 2s bands of N, O and F, is left out, so its count can be short.", "Energies are from the valence-band top, and states are counted down to −12 eV, or −17 for Ba 5p. A shell may have gaps between its marks, so its centre is a mean and needn't be a level. Weight in a distant band can pull a mark far out, and the centre too.", "The U lowers the filled states of the shell that it acts on and raises the empty ones, so these figures depend on its size.", "The shares of the highest filled and the lowest empty state are means over any states that are degenerate with them. Those within 0.3 eV can differ, since a flatter band nearby can outweigh that state.", "The rest of the states lies in shells that aren't named, such as most elements' outer s, or in no orbital, as between the atoms. Most metals' empty p shells aren't projected on, so their neighbours' counts and shares take in part of that weight.", "The empty d shell of Ba is projected on for the shares, and not for the counts.", "The d shell of Ba is wide enough to take in part of the neighbours' states, so its weight in the filled states can be too high.", "These states are calculated without spin–orbit coupling, which would split Ba 5p.", "The remaining notes are on the crystal's structure and ground state.", "A real form can lie above another if it is made at high pressure or temperature. DFT can also misrank two forms, as r²SCAN puts rutile above anatase, and hcp Co above bcc.", "In our tests on oxides, the gap in r²SCAN with a U missed measured ones by 0.5 eV on average, and was about as often too wide as too narrow.", "r²SCAN+U can choose the wrong magnetic order, or give one to a crystal that really has none."], "caution": "The crystal's structure or ground state is in some doubt; see the notes after the results.", "structure": {"cell": {"a": 10.663, "b": 10.467, "c": 9.731, "beta": 102.7}, "sites": [["Ba", "4c", 0.25, 0.25, 0], ["V", "4a", 0, 0, 0], ["V", "4e", 0, 0.4512, 0.25], ["P", "8f", 0.0603, 0.3107, 0.5568], ["P", "8f", 0.2192, 0.0436, 0.2999], ["O", "8f", 0.0232, 0.1741, 0.5819], ["O", "8f", 0.0328, 0.4006, 0.8915], ["O", "8f", 0.0669, 0.3342, 0.4054], ["O", "8f", 0.1294, 0.0831, 0.164], ["O", "8f", 0.153, 0.0085, 0.4175], ["O", "8f", 0.1828, 0.4407, 0.2098], ["O", "8f", 0.1999, 0.3264, 0.6561]], "relaxed_in": "r²SCAN+U (U = 1 eV on V)", "starting_structure": "a measured one from the Crystallography Open Database"}, "values": {"filled_shells": {"Ba 5p": {"electrons_per_atom": 6.0, "centre_eV": -12.14, "lower_mark_eV": -12.3, "upper_mark_eV": -11.1}, "V 3d": {"electrons_per_atom": 3.0, "centre_eV": -2.29, "lower_mark_eV": -7.0, "upper_mark_eV": -0.2}, "P 3p": {"electrons_per_atom": 1.1, "centre_eV": -6.82, "lower_mark_eV": -9.9, "upper_mark_eV": -3.9}, "O 2p": {"electrons_per_atom": 5.0, "centre_eV": -4.55, "lower_mark_eV": -8.1, "upper_mark_eV": -2.3}}, "shares_within_0.3_eV_of_the_valence_band_top_percent": {"V 3d": 75, "O 2p": 22, "P 3p": 1, "the rest": 2}, "shares_within_0.3_eV_of_the_conduction_band_bottom_percent": {"V 3d": 85, "O 2p": 11, "P 3p": 2, "the rest": 2}, "shares_of_the_highest_filled_state_percent": {"V 3d": 72, "O 2p": 25, "P 3p": 1, "the rest": 2}, "shares_of_the_lowest_empty_state_percent": {"V 3d": 87, "O 2p": 9, "P 3p": 2, "Ba 5d": 1, "the rest": 2}, "other_spins_edge_below_the_valence_band_top_eV": 0.22, "other_spins_edge_above_the_conduction_band_bottom_eV": 0.01, "top_and_bottom_have_opposite_spins": false}, "ground_state": {"method": "r²SCAN+U", "program": "our DFT code", "energy_above_hull_meV_per_atom": 6, "magnetic_order": "ferrimagnetic"}, "notes_on_the_results": {"notes": ["The highest energy at which Ba 5p holds most of the states is −12.01 eV, and the next band begins 0.40 eV above that.", "The remaining notes are on the crystal's structure and ground state.", "The crystal lies 6 meV per atom above another structure of this formula, one from the Materials Project in space group P-1.", "The electrons with a U may settle in several states, and this is the lowest that a search found in this cell."]}, "run_times": {"this_property": ["Our DFT code, r²SCAN+U single point with density of states, 2 runs (42 atoms, 48 k-points, 384-point k-mesh for the density of states, spin-polarised): 6.6 to 7.0 min each on 16 vCPUs (AMD EPYC).", "Of these, the runs added for the analysis of the shells (methods run: r²SCAN+U) used 1.8 vCPU-hours.", "Of these, the runs added for the analysis of the band edges (methods run: r²SCAN+U) used 1.9 vCPU-hours.", "A calculation may also rest on runs that weren't added for it."]}}